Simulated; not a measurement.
{"formula": "KPuO3", "space_group": "Pm-3m", "property": "magnetic ground state among collinear orders", "method": {"name": "r²SCAN+U (U = 1 eV on Pu)", "program": "dft", "known_error": "Our tests don't give its error for the magnetic order of a compound of Np or Pu, and it can choose the wrong order, or give one to a crystal that really has none."}, "notes": ["The moments are spins alone, and a site's is that within a sphere whose radius is about 0.4 of its atom's shortest bond.", "The values with spin–orbit coupling rest on a further run, with no atom moved and the spins started along c. All the others leave it out. A small change in an actinide's spin doesn't show that the coupling matters little.", "The moments on plutonium are the spins alone, without the orbital moment, which opposes the spin and is usually as large or larger. The real moments on plutonium, and their order, may be quite different, or they may vanish.", "With spin–orbit coupling a gap in r²SCAN+U is usually too narrow, so it needn't be nearer the real one than the gap without."], "caution": "Some of these results are doubtful; see the notes after them.", "structure": {"cell": {"a": 4.264}, "sites": [["K", "1a", 0, 0, 0], ["Pu", "1b", 0.5, 0.5, 0.5], ["O", "3c", 0, 0.5, 0.5]], "relaxed_in": "r²SCAN+U (U = 1 eV on Pu)", "starting_structure": "a calculated one from the Materials Project"}, "values": {"magnetic_order": "antiferromagnetic", "kind_of_order_is_decided_in_this_method": true, "net_moment_μB_per_formula_unit": 0.0, "site_moments_μB": {"Pu": [2.78, -2.78]}, "with_spin_orbit": {"sizes_of_spin_moments_μB": {"Pu": 2.58}}, "without_it_on_the_same_k_points": {"sizes_of_spin_moments_μB": {"Pu": 2.78}}, "list_of_orders": [{"order": "the ground state's order (spins opposed in all of the Pu–Pu pairs at 4.26 Å)", "energy_meV_per_magnetic_atom": -51}, {"order": "spins opposed in 2/3 of the Pu–Pu pairs at 4.26 Å", "energy_meV_per_magnetic_atom": -32}, {"order": "spins opposed in 1/3 of the Pu–Pu pairs at 4.26 Å", "energy_meV_per_magnetic_atom": -15.5}, {"order": "parallel spins", "energy_meV_per_magnetic_atom": 0}]}, "ground_state": {"method": "r²SCAN+U", "program": "dft", "energy_above_hull_meV_per_atom": 31}, "notes_on_the_results": {"notes": ["By their coarse meshes of k-points, the list's energies can be several meV off.", "Spins are opposed in all of the Pu–Pu pairs at 4.26 Å and in none at 6.03 Å. The spins form alternating (111) layers, 2.5 Å apart. The pairs that O bridges at over 140° are Pu–O–Pu at 4.26 Å (180°), all opposed.", "This is the lowest state found from five collinear starts. The list's distances and energies, per Pu, are from rougher runs with fewer k-points, on the structure relaxed from parallel spins. With the full k-points, and relaxed only where that promised a gain, this state lies 52 meV per Pu below parallel spins. Relaxing this order promised next to no gain, so its structure is the one to which the parallel start relaxed. The list leaves out the state without moments, which lies at +1840.", "The electrons with a U may settle in several states, and this is the lowest that a search found in this cell. A run that starts from free atoms' orbitals, with high parallel spins, ends instead in a metal. That lies 76 meV per atom above the lowest state that a search of the orbitals finds, with both on a starting guess that a learned potential had relaxed and DFT hadn't."]}}